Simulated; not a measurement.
{"material": "amorphous SiO₂/largely crystalline HfO₂ with an oxide layer of Ac, at 10.9×10¹⁴ cations/cm²", "family": "thinner and thicker dipole layers between amorphous silica and largely crystalline hafnia", "design": {"dopant": "Ac", "codopant": null, "share": 50, "cations": 12}, "added_cations_1e14_per_cm2": {"Ac": 10.88}, "method": "Learned potentials made this structure. NEP89 quenched the two films, and PET-MAD relaxed them, and then, with every mass set to 25 u, melted the middle of the stack at 5000 K, held it at 3200 K for 4.5 ps, cooled it to 1400 K in 9 ps and then to 100 K, and relaxed it. r²SCAN at 500 eV (PAW, Γ point, dipole correction) then relaxed it for up to 12 steps, towards 0.12 eV/Å. Atoms tagged 0 stayed where the potentials put them, and those tagged 2 moved as one body. The undoped stacks' and crystalline oxides' values were calculated beforehand in the DFT code, with the same PAW files. A threshold shift is the vacuum step of a blank, which is the same stack with a layer of HfO₂, less this stack's. The blank's layer has as many cations as this one. What HSE06 adds to the blank is taken from a blank with eight. No cell was tested for whether bonds still join the silica to the hafnia.", "check_against_measurements": "At this dose the method failed its check. With La, Al and Y, mean shifts from the blank were 0.37 V off, where predicting no shift gives 0.29, though the three came out in the measured order. From the stack with no layer, which wasn't the check's zero, they were 0.20 V off. The measured values were interpolated or scaled from other doses, and the other elements and quantities are unchecked at this one. No measured shift was compared for Ac.", "limits": "There is no silicon channel, gate metal or fixed charge, and the layer was put at the interface by hand. The potentials have no explicit long-range electrostatics. PET-MAD's energies favour large dipoles more than r²SCAN's do, so it probably exaggerates differences between layers. The slab's free faces can set its gap. The melt's height is fixed by an assumed volume for each oxide, which the added thickness mostly repeats.", "note": "This is one small glass. Its step scatters from glass to glass by 0.6 to 1.2 V, depending on the layer, so only the mean of many is a prediction. A state's shares are as the DFT code divides it among the atoms, and another division would give other shares.", "zero_of_the_shifts": "The blank only adds HfO₂ to HfO₂, which should shift nothing, yet its vacuum step lies 0.41 ± 0.05 V from that of the stack with no layer, for an unknown cause. So the zero of these shifts is unsure by about that much, and those from the blank were mostly more negative than the measured ones.", "threshold_shift_of_all_cells_V": {"mean": -0.761, "standard_error": 0.081, "cells": 127, "mean_from_the_stack_with_no_layer": -0.349}, "r2SCAN": {"vacuum_step_hafnia_less_silica_eV": -3.319, "slab_gap_eV": 2.549, "highest_filled_state_shares": {"Si": 0.03, "O": 0.95, "Hf": 0.0, "Ac": 0.02}, "lowest_empty_state_shares": {"Si": 0.0, "O": 0.4, "Hf": 0.6, "Ac": 0.0}, "threshold_shift_V": 1.816, "largest_force_left_eV_per_angstrom": 0.314, "dopants": {"Ac": {"effective_coordination_number": 5.54, "oxygen_bond_angstrom": 2.519, "share_of_its_oxygens_on_Si": 0.59, "share_of_its_oxygens_on_Hf": 0.37}}, "Si_O_Si_bridges": 37, "oxygens_on_one_Si": 22, "O_O_bonds": 0}, "structure_from_the_learned_potentials": {"cell_angstrom": [10.5, 10.5, 32.0], "elements": "Si O O Si O O Si O O O O O O O O O O O Si Si O Si O O O O Si Si O O Si O O Si Si O Si O Si Si O O O O Si Si O O O O O O O Si Si O O O Si Si Si O O Si O O O Si O O O Si O O O O Hf O O O O Hf O O O O Hf O O O O O O Hf O Hf O O Hf O O O O Hf Hf Hf Hf Hf O Hf Hf Hf Hf O Hf Hf Hf O Hf O O O O Hf O Hf O O O O O O O O O O Hf O O Hf O Hf O O O Ac O Ac Ac Ac Ac O Ac O Ac O O O O Ac O Ac O Ac O Ac O O O O O O Ac O", "tags": "001001101000110110010000100110111011001001111000011011011100100101110101111211211112112222121222212212221121211121221122111221112212122211222112111111111111111111111111111111", "positions_angstrom": [[9.808, 4.388, 6.267], [6.827, 3.411, 8.061], [9.854, 2.476, 15.086], [0.954, 9.727, 6.715], [6.502, 7.398, 5.719], [6.367, 4.261, 10.524], [3.0, 4.526, 9.504], [2.878, 5.903, 8.623], [10.118, 7.424, 12.158], [0.759, 0.532, 5.729], [5.803, 4.938, 6.271], [9.678, 7.114, 7.723], [6.834, 3.478, 12.976], [8.308, 5.438, 11.796], [9.866, 4.404, 7.882], [3.12, 8.484, 9.391], [9.89, 3.052, 10.275], [4.779, 7.23, 7.556], [6.358, 0.833, 6.703], [9.96, 1.232, 16.108], [8.28, 4.0, 5.873], [10.03, 7.358, 6.16], [0.396, 3.266, 5.775], [7.738, 0.859, 7.602], [8.65, 1.306, 17.103], [0.888, 8.255, 6.034], [6.811, 3.658, 6.465], [0.956, 6.305, 15.79], [4.996, 9.858, 10.817], [4.859, 0.7, 7.419], [10.477, 4.218, 9.355], [4.784, 7.13, 10.322], [10.387, 5.614, 10.186], [3.263, 0.778, 7.853], [5.818, 3.33, 9.332], [3.122, 4.652, 11.114], [3.914, 7.117, 8.899], [10.159, 9.804, 7.737], [9.359, 6.497, 11.117], [6.037, 6.415, 6.914], [4.265, 3.652, 8.88], [0.768, 1.586, 17.105], [5.786, 1.809, 10.011], [1.579, 3.762, 9.277], [6.818, 4.86, 11.985], [0.844, 1.93, 6.58], [7.196, 6.24, 8.073], [6.655, 10.052, 5.722], [10.175, 5.834, 5.593], [3.933, 1.389, 11.966], [10.419, 5.107, 15.284], [2.39, 1.992, 7.143], [3.235, 8.472, 12.172], [4.523, 0.925, 10.547], [7.415, 8.677, 6.116], [8.473, 5.797, 17.752], [8.484, 7.437, 10.074], [3.284, 0.959, 9.48], [9.21, 0.554, 8.248], [8.287, 7.394, 8.491], [5.361, 8.004, 16.012], [6.299, 2.237, 5.858], [8.869, 8.301, 5.472], [4.003, 8.538, 10.768], [10.222, 1.77, 7.779], [4.562, 3.872, 14.487], [10.171, 10.236, 15.534], [6.03, 3.194, 14.417], [7.6, 8.695, 7.758], [8.96, 0.455, 9.82], [2.43, 9.941, 7.383], [0.147, 3.742, 14.393], [0.724, 3.09, 21.29], [1.552, 5.846, 20.591], [6.952, 3.766, 15.657], [6.349, 8.981, 26.517], [6.616, 4.038, 20.719], [3.186, 7.704, 22.008], [2.851, 8.984, 26.519], [1.119, 0.351, 20.702], [9.963, 10.009, 18.786], [9.831, 9.3, 20.654], [9.845, 0.626, 22.753], [4.595, 6.578, 24.515], [9.848, 5.949, 22.611], [0.252, 0.733, 12.327], [4.594, 2.58, 26.091], [9.847, 6.542, 26.476], [1.097, 9.303, 24.706], [2.847, 3.729, 26.528], [7.75, 5.687, 20.656], [6.345, 1.287, 26.462], [1.77, 3.463, 14.358], [2.848, 10.418, 24.985], [1.09, 1.332, 24.506], [6.349, 10.418, 24.989], [4.593, 1.328, 24.505], [2.776, 0.098, 22.859], [9.849, 10.422, 24.992], [9.849, 8.986, 26.524], [4.568, 4.976, 20.795], [4.598, 9.301, 24.7], [8.098, 1.331, 24.51], [4.599, 7.834, 26.095], [1.199, 1.487, 22.388], [7.997, 1.502, 22.352], [1.095, 2.58, 26.096], [2.525, 4.03, 20.883], [6.342, 3.729, 26.518], [1.263, 6.7, 22.406], [7.936, 6.694, 22.369], [6.73, 4.935, 17.188], [8.1, 7.834, 26.096], [5.942, 7.622, 21.636], [6.346, 5.169, 24.995], [2.846, 5.17, 25.001], [4.607, 6.307, 22.382], [2.395, 3.702, 19.01], [1.098, 7.836, 26.101], [9.845, 1.29, 26.466], [2.515, 8.685, 19.232], [4.585, 10.27, 20.915], [3.855, 1.037, 17.177], [9.847, 5.172, 25.002], [8.101, 6.58, 24.514], [2.646, 9.379, 21.005], [0.819, 8.543, 21.799], [6.427, 0.103, 22.81], [8.098, 4.054, 24.709], [8.102, 9.303, 24.703], [2.785, 5.282, 22.861], [2.848, 6.541, 26.472], [6.034, 2.475, 21.901], [2.843, 1.287, 26.457], [1.097, 4.056, 24.714], [6.351, 6.538, 26.466], [6.537, 9.412, 20.864], [8.417, 3.078, 21.206], [4.593, 4.051, 24.704], [8.096, 2.583, 26.096], [9.845, 3.731, 26.528], [4.604, 1.167, 22.424], [3.128, 2.464, 22.026], [1.093, 6.583, 24.518], [1.717, 6.968, 14.53], [8.703, 1.731, 11.678], [6.217, 9.416, 15.95], [3.43, 6.426, 18.554], [2.115, 9.81, 16.944], [4.682, 10.138, 13.72], [2.971, 3.215, 16.526], [10.227, 3.66, 12.859], [3.654, 5.916, 13.27], [6.721, 9.331, 18.942], [8.61, 8.284, 17.377], [8.171, 0.36, 20.693], [9.622, 7.608, 19.663], [6.394, 5.321, 22.869], [2.0, 5.577, 16.83], [6.177, 0.893, 17.26], [2.622, 10.166, 14.644], [9.84, 5.355, 19.512], [4.769, 4.787, 17.504], [9.934, 1.767, 19.164], [6.891, 3.567, 18.832], [1.679, 2.578, 11.864], [5.937, 1.591, 14.73], [6.411, 6.896, 16.584], [4.087, 8.145, 17.012], [8.276, 8.574, 21.806], [5.84, 5.89, 12.643], [0.244, 7.498, 16.636], [0.786, 9.118, 13.303], [4.806, 7.78, 14.52]]}, "structure_after_r2SCAN": {"cell_angstrom": [10.5, 10.5, 32.0], "elements": "Si O O Si O O Si O O O O O O O O O O O Si Si O Si O O O O Si Si O O Si O O Si Si O Si O Si Si O O O O Si Si O O O O O O O Si Si O O O Si Si Si O O Si O O O Si O O O Si O O O O Hf O O O O Hf O O O O Hf O O O O O O Hf O Hf O O Hf O O O O Hf Hf Hf Hf Hf O Hf Hf Hf Hf O Hf Hf Hf O Hf O O O O Hf O Hf O O O O O O O O O O Hf O O Hf O Hf O O O Ac O Ac Ac Ac Ac O Ac O Ac O O O O Ac O Ac O Ac O Ac O O O O O O Ac O", "tags": "001001101000110110010000100110111011001001111000011011011100100101110101111211211112112222121222212212221121211121221122111221112212122211222112111111111111111111111111111111", "positions_angstrom": [[9.808, 4.388, 6.267], [6.827, 3.411, 8.061], [9.845, 2.237, 14.99], [0.954, 9.727, 6.715], [6.502, 7.398, 5.719], [6.345, 4.268, 10.505], [3.0, 4.52, 9.476], [2.878, 5.903, 8.623], [10.11, 7.35, 12.174], [0.759, 0.532, 5.729], [5.803, 4.938, 6.271], [9.678, 7.114, 7.723], [6.918, 3.445, 12.912], [8.413, 5.306, 11.673], [9.866, 4.404, 7.882], [3.135, 8.493, 9.376], [9.964, 3.045, 10.272], [4.779, 7.23, 7.556], [6.358, 0.833, 6.703], [10.074, 1.046, 16.062], [8.28, 4.0, 5.873], [10.03, 7.358, 6.16], [0.396, 3.266, 5.775], [7.738, 0.859, 7.602], [8.861, 1.078, 17.165], [0.888, 8.255, 6.034], [6.811, 3.658, 6.465], [1.162, 6.098, 15.815], [5.044, 9.848, 10.763], [4.859, 0.7, 7.419], [10.516, 4.21, 9.338], [4.785, 7.115, 10.326], [10.486, 5.626, 10.138], [3.263, 0.778, 7.853], [5.816, 3.33, 9.323], [3.124, 4.633, 11.078], [3.914, 7.117, 8.899], [10.159, 9.804, 7.737], [9.418, 6.445, 11.075], [6.037, 6.415, 6.914], [4.265, 3.652, 8.88], [0.925, 1.498, 16.912], [5.807, 1.802, 9.974], [1.607, 3.74, 9.196], [6.908, 4.833, 11.934], [0.844, 1.93, 6.58], [7.196, 6.24, 8.073], [6.655, 10.052, 5.722], [10.175, 5.834, 5.593], [4.003, 1.38, 11.95], [10.694, 4.766, 15.477], [2.39, 1.992, 7.143], [3.274, 8.476, 12.147], [4.56, 0.918, 10.523], [7.415, 8.677, 6.116], [8.45, 5.812, 17.672], [8.513, 7.404, 10.068], [3.294, 0.951, 9.483], [9.21, 0.554, 8.248], [8.287, 7.394, 8.491], [5.503, 7.976, 15.937], [6.299, 2.237, 5.858], [8.869, 8.301, 5.472], [4.033, 8.546, 10.743], [10.222, 1.77, 7.779], [4.713, 3.89, 14.484], [10.216, 10.018, 15.529], [6.146, 3.163, 14.353], [7.6, 8.695, 7.758], [8.942, 0.43, 9.808], [2.43, 9.941, 7.383], [0.25, 3.491, 14.387], [1.184, 2.971, 21.521], [2.002, 5.61, 20.437], [7.134, 3.645, 15.589], [6.84, 8.811, 26.437], [7.167, 3.788, 20.587], [3.683, 7.424, 21.867], [3.342, 8.814, 26.439], [1.56, 0.146, 20.671], [10.456, 9.848, 18.705], [10.313, 9.096, 20.564], [10.33, 0.375, 22.743], [5.087, 6.408, 24.435], [10.354, 5.647, 22.691], [0.292, 0.66, 12.291], [5.085, 2.41, 26.011], [10.338, 6.372, 26.396], [1.589, 9.133, 24.626], [3.338, 3.559, 26.448], [8.406, 5.329, 20.536], [6.836, 1.117, 26.382], [1.844, 3.137, 14.282], [3.339, 10.248, 24.906], [1.581, 1.162, 24.426], [6.841, 10.248, 24.909], [5.084, 1.158, 24.425], [3.272, -0.096, 22.83], [10.34, 10.252, 24.912], [10.34, 8.816, 26.444], [5.007, 4.702, 20.668], [5.09, 9.131, 24.62], [8.589, 1.161, 24.43], [5.09, 7.664, 26.016], [1.679, 1.269, 22.322], [8.472, 1.232, 22.25], [1.586, 2.41, 26.016], [2.844, 3.751, 20.653], [6.833, 3.559, 26.439], [1.706, 6.413, 22.258], [8.492, 6.374, 22.186], [6.871, 4.772, 17.139], [8.591, 7.664, 26.016], [6.424, 7.294, 21.485], [6.837, 4.999, 24.915], [3.337, 5.0, 24.921], [5.078, 5.994, 22.231], [2.12, 3.23, 18.946], [1.589, 7.666, 26.021], [10.337, 1.12, 26.386], [2.859, 8.498, 19.228], [5.05, 10.012, 20.893], [4.037, 0.952, 17.118], [10.339, 5.002, 24.922], [8.592, 6.41, 24.434], [3.094, 9.147, 20.987], [1.292, 8.291, 21.769], [6.895, -0.127, 22.767], [8.589, 3.884, 24.629], [8.593, 9.133, 24.623], [3.244, 5.043, 22.797], [3.339, 6.371, 26.392], [6.536, 2.245, 21.827], [3.335, 1.117, 26.377], [1.588, 3.886, 24.634], [6.842, 6.369, 26.386], [7.0, 9.121, 20.862], [8.888, 2.738, 21.056], [5.084, 3.882, 24.624], [8.587, 2.413, 26.016], [10.336, 3.561, 26.448], [5.085, 0.965, 22.304], [3.624, 2.154, 21.671], [1.585, 6.413, 24.438], [1.836, 6.782, 14.55], [8.729, 1.727, 11.695], [6.533, 9.265, 15.982], [4.014, 6.448, 18.415], [2.228, 9.727, 16.975], [4.695, 10.143, 13.692], [3.092, 3.069, 16.423], [10.249, 3.615, 12.89], [3.802, 5.934, 13.134], [7.088, 9.075, 18.966], [8.73, 8.363, 17.256], [8.652, 0.064, 20.657], [10.072, 7.427, 19.64], [6.899, 5.085, 22.788], [2.228, 5.502, 16.956], [6.372, 0.965, 17.132], [2.653, 10.064, 14.651], [10.506, 5.427, 18.687], [4.954, 4.389, 17.625], [10.366, 1.675, 19.145], [7.231, 3.322, 18.702], [1.695, 2.509, 11.745], [6.043, 1.554, 14.641], [6.195, 6.686, 16.682], [4.195, 8.253, 16.87], [8.759, 8.289, 21.765], [6.036, 5.915, 12.652], [0.313, 7.137, 16.74], [0.841, 9.057, 13.262], [5.016, 7.788, 14.427]]}, "run_times": ["melt and quench of 2 cells with the learned potential PET-MAD, 64 runs (174 atoms): 2,699 to 5,147 s each on 4 vCPUs (AMD EPYC, Intel Xeon).", "r²SCAN relaxation, 128 runs (174 atoms): 419 to 4,135 s each on 16 vCPUs (AMD EPYC, Intel Xeon).", "a step, with no result as it stopped with an error, 8 runs: 7 to 9 s each on 16 vCPUs (AMD EPYC, Intel Xeon)."]}